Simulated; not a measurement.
{"property": "capture of carriers at a defect's level", "host": "rutile GeO₂", "formula": "GeO2", "space_group": "P4_2/mnm", "defect": "Ir on a site of Ge", "symbol": "Ir_Ge", "level": "(+1/0)", "series": ["Capture at the levels of Ir_Ge in rutile GeO₂", "Capture at the (+1/0) level of Ir_Ge in rutile GeO₂, alone and with a neighbouring defect", "Capture at the (+1/0) level of defects on a site of Ge in rutile GeO₂", "Capture at the (+1/0) level of Ir on a cation's site, in several hosts"], "method": "Every value is calculated by DFT, and not measured, in our plane-wave PAW DFT code. Each is under its method's name: the screened hybrid HSE06; DD-r²SCAN, which is r²SCAN with a share of 1/ε∞ = 0.249 of unscreened exact exchange; the middle-range hybrid HISS; or plain r²SCAN, whose gap is too narrow. The cell has 144 sites, on r²SCAN's lattice, with one mean-value k-point and smooth cutoffs centred on 510 eV (HSE06 and HISS) and 570 eV (DD-r²SCAN and r²SCAN). Each charge's start came from a search of many sites, shapes and spins in r²SCAN and HSE06. HSE06 relaxed those starts. To find two states that a downhill path joins, one charge's structure is then given the other charge and relaxed. Each method relaxed both states at those spins, and followed each along the line through the minima, with closed shells kept unpolarised. Lower electronic states were searched for at both minima's structures, and not at the other points. The points take a looser SCF tolerance than the default, which moved a test's energy by under 0.2 meV. Where the carrier leaves its orbital on the defect, the difference of the two curves is extended as a straight line. Levels have Kumagai and Oba's correction (Phys. Rev. B 89, 195205), and count from that method's own band edges. The ions beyond the cell are added, as a second vibration that a point charge displaces, to the relaxation energies, Huang–Rhys factors, light, barriers and cross-sections. Cross-sections follow Alkauskas, Yan and Van de Walle (Phys. Rev. B 90, 075202), on each method's anharmonic curves. All take HSE06's electron–phonon coupling with the bands within 26 meV of the edge, uncorrected for the cell's charge, and a point charge's Sommerfeld factor at HSE06's harmonic mean mass. That analysis is by our own code. There is no spin–orbit coupling, dispersion term, vibrational entropy or narrowing of the gap by vibrations.", "lab_check": {"result": "This kind missed most of the marks that were set before it was compared with measurements. Only its levels passed. The figures are HSE06's, mostly for Si, Ge and GaN, and no gate oxide or silicon nitride was checked.", "levels": "Passed in HSE06 and DD-r²SCAN, and missed in the other two. 55 of 57 were found, and missed by 0.13 eV on average (10% of the gap), and by up to 0.67. DD-r²SCAN's missed by 0.13, HISS's by 0.18 and r²SCAN's by 0.28. Differences within a host missed by 0.14 eV, which is 90% of their mean size, though those over 0.2 eV had the right sign in 93% of pairs. The only three in oxides (Ga₂O₃ and ZnO) were all about 0.4 eV too shallow (34 to 71% of their depth). HSE06's gaps of GaN and AlN are 8% too narrow, and the other hybrids' 5 to 16% too wide. Oxides' gaps may be further off.", "relaxation_energies": "Missed. 20 were too large by 0.17 eV on average (53% of the measured mean), as an offset and not a factor, and the other hybrids' were larger still. In GaN about 0.07 eV of that comes from how the measured ones are defined. Changes within a host were good to 28%, and those over 0.1 eV had the right sign in 96% of pairs. Ten phonon energies were 37% too low, largely as they leave out the ions beyond the cell.", "light": "Missed. All 16 energies were too low, by 0.45 eV on average (17%; DD-r²SCAN's missed by 12% and HISS's by 11%) and by up to 1.3 in ZnO, though changes over 0.2 eV within a host all had the right sign. Ten widths in GaN were within 11% on average, but their order was unreliable.", "cross_sections": "Missed badly. 30 of 44 got a value. The 16 that release under three times their relaxation energy were off by a median factor of 10, and by up to 10⁵. The other 14 were off by a median factor of about 6,000, and by up to 10¹⁰ or more, nearly all too low, as were all 7 at attractive centres.", "barriers": "Missed. The cross-sections' own had a value for only 11, which missed by 0.02 eV on average, or as much as their size. Of the 16 classical barriers on the curves, 8 were under 0.1 eV, and the rest were 0.12 to 2.3 eV. So a high barrier or a small cross-section here doesn't show that the real capture is slow."}, "known_error": "A random sample, of 69 levels of 25 defects, was repeated in HSE06 in a cell about twice as large, at one k-point. In gaps over 2 eV the levels moved by 0.3% of the gap on average, the relaxation energies by 1.5% of their mean and the barriers by 5% of theirs. In narrower gaps those were 1.3%, 7% and 27%, the last mostly in a few cases. Cross-sections typically moved under twofold, but at worst by over 10⁵ (in Ge). By the later, fuller set of those repeats, about one in nine distances between the minima, and one in seven Huang–Rhys factors, moved by 10% or more. Searching 26 crossings in all coordinates changed their barriers by about 20% of their mean, and lowered 5 by over 0.1 eV. In a small cell, VASP's HSE06 repeated 172 sums of the two relaxation energies to 0.3% of their mean in the wider gaps, and to 0.5% in the narrower. In one more it ended in another electronic state, and was 55% higher. A barrier that rests on an extended curve is rough. Searching 47 defects again, with three times the random moves, found a state that was over 0.1 eV lower at 5 of their 154 stable charges (3%), all in oxides.", "definitions": "Q is the mass-weighted distance along the straight line from the higher charge's minimum (x = 0) to the lower's (x = 1). A charge's relaxation energy is its energy at the other's structure above its own minimum. Its phonon energy is from the cell's curvature along Q about that minimum, and its Huang–Rhys factor counts the phonons in its relaxation. A barrier on the curves is the least classical energy at which the two states meet, with the carrier at its band's edge. Tunnelling or a crossing off the line can make a real activation energy far lower, and a repulsive centre's field adds to it. Marcus's is (released − λ)²/4λ, for the mean relaxation energy λ, where the two are within twofold. A capture is inverted if it releases more than the final charge's relaxation energy. Light's energies are vertical ones, between the level and that band's edge. They're given where they lie in the gap and both charges keep the carrier on the defect, and don't show that it glows. A width is at half height, for a Gaussian. It takes one vibration along the line for all those in the cell, and so is narrower than they would give wherever soft and stiff ones both take part. A cross-section is for direct capture by many phonons alone, into one final structure, and is the coefficient over √(3kT/m), with the density-of-states mass. It leaves out capture through excited or hydrogen-like states, other vibrations, Auger capture and light, so a real one can be far larger. The carrier is taken to be in its band, though many oxides trap holes by themselves. A host's atom between the sites, with an empty site beside it, has sometimes just swung aside by about 1 Å, with its bonds whole. A small v is a vacancy.", "band_gap_eV": {"HSE06": 3.77, "DD-r²SCAN": 5.0, "HISS": 5.04, "r²SCAN": 2.5}, "level_above_valence_band_eV": {"HSE06": 1.45, "DD-r²SCAN": 1.93, "HISS": 1.81, "r²SCAN": 0.85}, "distance_between_the_minima_u½Å": {"HSE06": 0.85, "DD-r²SCAN": 0.86, "HISS": 0.88, "r²SCAN": 0.81}, "longest_move_of_an_atom_Å": {"HSE06": 0.04, "DD-r²SCAN": 0.04, "HISS": 0.04, "r²SCAN": 0.04}, "part_of_each_relaxation_energy_from_ions_beyond_the_cell_eV": 0.32, "states": [{"charge": 1, "net_spin_μB": 2, "structure_in_HSE06": "One Ir lies on a 6-fold site of Ge, with 6 O at 1.92 to 1.93 Å.", "relaxation_energy_eV": {"HSE06": 0.72, "DD-r²SCAN": 0.76, "HISS": 0.8, "r²SCAN": 0.66}, "phonon_energy_meV": {"HSE06": 68, "DD-r²SCAN": 70, "HISS": 72, "r²SCAN": 65}, "Huang_Rhys_factor": {"HSE06": 9.4, "DD-r²SCAN": 9.8, "HISS": 10.0, "r²SCAN": 8.6}}, {"charge": 0, "net_spin_μB": 1, "structure_in_HSE06": "One Ir lies on a 6-fold site of Ge, with 6 O at 1.94 to 1.97 Å.", "relaxation_energy_eV": {"HSE06": 0.73, "DD-r²SCAN": 0.77, "HISS": 0.8, "r²SCAN": 0.67}, "phonon_energy_meV": {"HSE06": 69, "DD-r²SCAN": 71, "HISS": 72, "r²SCAN": 67}, "Huang_Rhys_factor": {"HSE06": 9.5, "DD-r²SCAN": 9.8, "HISS": 10.0, "r²SCAN": 8.7}}], "electron_capture": {"reaction": "Ir_Ge(+1) + e⁻ → Ir_Ge(0)", "centre": "attractive", "energy_released_eV": {"HSE06": 2.33, "DD-r²SCAN": 3.07, "HISS": 3.23, "r²SCAN": 1.66}, "Marcus's_barrier_eV": {"HSE06": 0.88, "DD-r²SCAN": 1.74, "HISS": 1.84, "r²SCAN": 0.37}, "emitted_light_eV": {"HSE06": 1.6, "DD-r²SCAN": 2.3, "HISS": 2.43, "r²SCAN": 0.99}, "its_width_at_0_K_eV": {"HSE06": 0.57, "DD-r²SCAN": 0.58, "HISS": 0.6, "r²SCAN": 0.54}, "absorbed_light_that_frees_the_carrier_eV": {"HSE06": 3.05, "DD-r²SCAN": 3.83, "HISS": 4.02, "r²SCAN": 2.31}, "doubts_on_the_cross_section": "In HSE06 the capture releases over three times its relaxation energy, where one vibration gives far too little, and other routes usually take over. The coupling along the line is very weak, as it is where symmetry forbids it, so other vibrations, or a band just past the edge, may carry the capture. An attractive centre often captures much faster through its hydrogen-like states.", "direct_multiphonon_cross_section_at_300_K_cm²": {"HSE06": "under 1e-24", "DD-r²SCAN": "under 1e-24", "HISS": "under 1e-24", "r²SCAN": 6.7e-24}, "in_HSE06": {"coupling_eV_per_u½Å": 0.0, "coupling_taken_at": "Ir_Ge(0)", "Sommerfeld_factor_at_300_K": 6.5}}, "hole_capture": {"reaction": "Ir_Ge(0) + h⁺ → Ir_Ge(+1)", "centre": "neutral", "energy_released_eV": {"HSE06": 1.45, "DD-r²SCAN": 1.93, "HISS": 1.81, "r²SCAN": 0.85}, "barrier_on_the_curves_eV": {"r²SCAN": 0.01}, "Marcus's_barrier_eV": {"HSE06": 0.18, "DD-r²SCAN": 0.45, "HISS": 0.32, "r²SCAN": 0.01}, "emitted_light_eV": {"HSE06": 0.72, "DD-r²SCAN": 1.17, "HISS": 1.01, "r²SCAN": 0.19}, "its_width_at_0_K_eV": {"HSE06": 0.56, "DD-r²SCAN": 0.57, "HISS": 0.59}, "absorbed_light_that_frees_the_carrier_eV": {"HSE06": 2.18, "DD-r²SCAN": 2.7, "HISS": 2.61, "r²SCAN": 1.51}, "doubts_on_the_cross_section": "The coupling along the line is very weak, as it is where symmetry forbids it, so other vibrations, or a band just past the edge, may carry the capture. With the coupling at Ir_Ge(0) instead, HSE06 gives 4.6e-22 cm².", "direct_multiphonon_cross_section_at_300_K_cm²": {"HSE06": 8.9e-21, "DD-r²SCAN": 1.6e-22, "HISS": 1.1e-21, "r²SCAN": 1.4e-19}, "its_range_among_the_hybrids_in_decades": 1.7, "in_HSE06": {"coupling_eV_per_u½Å": 0.0003, "coupling_taken_at": "Ir_Ge(+1)", "Sommerfeld_factor_at_300_K": 1.0, "coefficient_at_300_K_cm³_per_s": 9.2e-14, "cross_section_cm²": {"150 K": 1e-20, "450 K": 1e-20}, "its_activation_energy_near_300_K_eV": 0.0}}, "agreement_between_methods": {"the_level_lies": {"in the gap's lower half": "HSE06, DD-r²SCAN, HISS and r²SCAN"}, "the_lower_barrier_on_the_curves_is": {"the hole's": "HSE06, DD-r²SCAN, HISS and r²SCAN"}, "the_electron's_capture_is": {"inverted": "HSE06, DD-r²SCAN, HISS and r²SCAN"}, "the_hole's_capture_is": {"inverted": "HSE06, DD-r²SCAN, HISS and r²SCAN"}, "range_of_λ_among_the_hybrids_as_percent_of_its_mean": 10}, "atoms_in_HSE06": {"orbital_that_takes_the_carrier": "By Löwdin's projections at x = 0.5 and one k-point, which can make like atoms differ, it has 54% on Ir1 (mostly d), 8% on O4 (mostly p), 8% on O5 (mostly p), 8% on O3 (mostly p) and 8% on O6 (mostly p), and 1% on the half of the atoms that is furthest from the defect.", "bonds_and_near_distances_that_change_most_Å_from_+1_to_0": ["Ge3–O4 1.944 → 1.890", "Ge2–O5 1.944 → 1.890", "Ge1–O3 1.944 → 1.890", "Ge4–O6 1.944 → 1.890", "O4–Ir1 1.928 → 1.969", "O5–Ir1 1.928 → 1.969"], "columns": "atom | place at x = 0, in Å from the defect's middle | move to x = 1, in Å | moments at x = 0 and 1, in μB | Bader charges likewise", "nearest_atoms": ["Ir1 | 0.00 0.00 0.00 | 0.00 0.00 0.00 | 1.15 0.69 | 2.23 1.96", "O1 | -1.36 -1.36 0.00 | -0.02 -0.02 0.00 | 0.12 0.08 | -1.17 -1.19", "O2 | 1.36 1.36 0.00 | 0.02 0.02 0.00 | 0.12 0.08 | -1.17 -1.19", "O3 | -0.86 0.86 -1.50 | -0.02 0.02 -0.03 | 0.12 0.03 | -1.14 -1.21", "O4 | 0.86 -0.86 -1.50 | 0.02 -0.02 -0.03 | 0.12 0.03 | -1.14 -1.21", "O5 | -0.86 0.86 1.50 | -0.02 0.02 0.03 | 0.12 0.03 | -1.14 -1.21", "O6 | 0.86 -0.86 1.50 | 0.02 -0.02 0.03 | 0.12 0.03 | -1.14 -1.21", "Ge1 | -2.23 2.23 -1.44 | 0.02 -0.02 0.00 | 0.00 0.00 | 2.63 2.63", "Ge2 | -2.23 2.23 1.44 | 0.02 -0.02 0.00 | 0.00 0.00 | 2.63 2.63", "Ge3 | 2.23 -2.23 -1.44 | -0.02 0.02 0.00 | 0.00 0.00 | 2.63 2.63", "Ge4 | 2.23 -2.23 1.44 | -0.02 0.02 0.00 | 0.00 0.00 | 2.63 2.63"]}, "curves_in_HSE06": {"columns": "x | Q in u½Å | the cell's energy in eV above its own minimum, of Ir_Ge(+1) | of Ir_Ge(0). Brackets mark a point that the curve leaves out, as one charge's electrons are changing their state there or before it, and a dash one that wasn't obtained.", "points": ["-2.54 | -2.15 | 2.602 | 5.042", "-1.87 | -1.58 | 1.402 | 3.316", "-1.22 | -1.04 | 0.601 | 2.001", "-0.59 | -0.50 | 0.140 | 1.029", "0.00 | 0.00 | 0.000 | 0.407", "0.25 | 0.21 | 0.025 | 0.229", "0.50 | 0.42 | 0.100 | 0.102", "0.75 | 0.64 | 0.224 | 0.026", "1.00 | 0.85 | 0.398 | 0.000", "1.58 | 1.34 | 0.999 | 0.141", "2.21 | 1.87 | 1.930 | 0.602", "2.84 | 2.41 | (2.982) | 1.402", "3.49 | 2.96 | – | 2.603"]}, "host_crystal": {"primitive_cell_Å": ["0.0000 0.0000 2.8701", "4.4116 0.0000 0.0000", "0.0000 4.4116 0.0000"], "supercell_matrix": [[3, 0, 2], [-3, 2, 0], [-3, 0, 2]], "nearest_image_Å": 12.3, "means_over_directions_in_r²SCAN": {"optical_permittivity": 4.02, "static_permittivity": 13.1, "mean_longitudinal_optical_phonon_meV": 91}, "masses_of_one_band_and_valley_in_HSE06": {"electron": {"density_of_states": 0.27, "harmonic_mean": 0.27}, "hole": {"density_of_states": 1.3, "harmonic_mean": 1.3}}}, "run_times": ["HSE06 relaxation and search for lower electronic states in our DFT code, 3 runs (144 atoms): 25 to 32 s each on one H100.", "HSE06 in our DFT code: both charges' relaxations, the points of both curves, and the searches for lower electronic states (144 atoms): 201 s on one H100.", "HSE06 relaxation of the perfect supercell, and band edges in the primitive cell, in our DFT code (144 atoms): 15 s on one H100.", "HSE06 electron–phonon couplings with the band edges in our DFT code (144 atoms): 139 s on one H100.", "DD-r²SCAN in our DFT code: both charges' relaxations, the points of both curves, and the searches for lower electronic states (144 atoms): 296 s on one H100.", "DD-r²SCAN relaxation of the perfect supercell, and band edges in the primitive cell, in our DFT code (144 atoms): 15 s on one H100.", "HISS in our DFT code: both charges' relaxations, the points of both curves, and the searches for lower electronic states (144 atoms): 251 s on one H100.", "HISS relaxation of the perfect supercell, and band edges in the primitive cell, in our DFT code (144 atoms): 26 s on one H100.", "r²SCAN in our DFT code: both charges' relaxations, the points of both curves, and the searches for lower electronic states (144 atoms): 1,034 s on 32 vCPUs (AMD EPYC 9755).", "r²SCAN relaxation of the perfect supercell, and band edges in the primitive cell, in our DFT code (144 atoms): 18 s on 32 vCPUs (AMD EPYC 9755)."]}